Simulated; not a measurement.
{"formula": "CaScMg6", "space_group": "P4/mmm", "property": "plasma frequency and Fermi velocity", "method": {"name": "r²SCAN", "program": "The DFT code and BoltzTraP2 26.3.1", "known_error": "In our tests on 28 metals, its plasma frequencies missed the measured ones by 13% in the median and were mostly too high, most of all in the magnets Fe and FeSn, at 1.7 and 2.6 times the measured."}, "notes": ["BoltzTraP2 interpolated the bands from 2326 irreducible k-points. The sums over the Fermi surface are at 300 K, without spin–orbit coupling. The plasma frequency is Drude's, unscreened. All electrons are taken to have one mean free path λ, which isn't calculated. Correlations that make electrons heavier are left out.", "These are the figures of the magnetic order that is given, and can change much with that order."], "caution": "The crystal's structure or ground state is in some doubt; see the notes after the results.", "values": {"plasma_frequency_eV": 4.31, "rms_fermi_velocity_1e5_m_per_s": 5.09, "resistivity_times_mean_free_path_1e-16_ohm_m2": 14.6, "lowest_plasma_frequency_eV": 4.23, "highest_plasma_frequency_eV": 4.35, "resistivity_times_mean_free_path_along_best_axis_1e-16_ohm_m2": 14.4, "resistivity_times_mean_free_path_along_worst_axis_1e-16_ohm_m2": 15.0}, "structure": {"cell": {"a": 4.621, "c": 9.314}, "sites": [["Ca", "1a", 0, 0, 0], ["Sc", "1b", 0, 0, 0.5], ["Mg", "1c", 0.5, 0.5, 0], ["Mg", "1d", 0.5, 0.5, 0.5], ["Mg", "4i", 0, 0.5, 0.2629]], "relaxed_in": "r²SCAN", "starting_structure": "a calculated one from the Alexandria database"}, "ground_state": {"method": "r²SCAN", "program": "dft", "energy_above_hull_meV_per_atom": 51, "magnetic_order": "antiferromagnetic", "kind_of_order_is_decided_in_this_method": false}, "notes_on_the_results": {"notes": ["The plasma frequency is 4.35 eV in the ab plane and 4.23 along c, with a root mean square of 4.31. On their own k-mesh, these sums have 0.68 states per eV and atom at the Fermi level.", "The resistivity times λ is 14.4 × 10⁻¹⁶ Ω m² in the ab plane and 15.0 along c, with a harmonic mean of 14.6.", "The remaining notes are on the crystal's structure and ground state.", "The magnetic order is undecided, since the lowest states are too close to rank with confidence. Only some starts reach its moments, and DFT often gives such a metal moments that the real one lacks, so this one's may not be real."]}, "run_times": {"this_property": ["r²SCAN single point with band energies, 14 runs (16 atoms, 243 k-points, spin-polarised): from 18 s (bands at 27 k-points) to 72 s (bands at 775 k-points) on 16 vCPUs, summing to 12 min.", "BoltzTraP2, band interpolation and Boltzmann transport, 6 runs (16 atoms, 26 bands): from 6 s (27 irreducible k-points) to 55 s (2,326 irreducible k-points) on 4 vCPUs (AMD EPYC), summing to 1.8 min.", "Together these used 3.2 vCPU-hours."]}}